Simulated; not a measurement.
{"formula": "ScZr4Rh", "space_group": "C2/m", "property": "Bader charges", "method": {"name": "r²SCAN, with Bader's analysis of the density", "program": "our DFT code", "known_error": "In our tests on over 100 crystals, our DFT code's and VASP's mean charges of an element differed by 0.01 e in the median, and by about 0.3 e at most, in perchlorates, where our DFT code's match a calculation with all the electrons."}, "notes": ["Sites are numbered by element in the order of the structure's list, and are given only where an element's atoms differ by 0.05 e or more.", "A Bader charge is not an oxidation state: in a salt it's usually smaller, and in an alloy it also counts how the atoms share the space.", "Our own script averages the atoms' charges, and gives any maximum of the density on a bond between two like atoms of a non-metal or metalloid to those atoms.", "Electrons between the atoms, as in an electride, count as an atom's unless the density has a maximum there."], "values": {"mean_charges_e": {"Sc": 1.35, "Zr": 0.26, "Rh": -2.4}, "charges_of_unlike_sites_e": {"Zr1": -0.11, "Zr2": 0.64}, "mean_basin_volumes_Å3": {"Sc": 12.6, "Zr": 21.3, "Rh": 29.1}}, "structure": {"cell": {"a": 10.42, "b": 4.892, "c": 5.991, "beta": 123.64}, "sites": [["Sc", "2a", 0, 0, 0], ["Zr", "4i", 0.2928, 0, 0.6532], ["Zr", "4i", 0.3507, 0, 0.1924], ["Rh", "2c", 0, 0, 0.5]], "relaxed_in": "r²SCAN", "starting_structure": "a calculated one from the Alexandria database"}, "ground_state": {"method": "r²SCAN", "program": "our DFT code", "energy_above_hull_meV_per_atom": 94, "magnetic_order": "none"}, "run_times": {"this_property": ["Our DFT code, r²SCAN single point with Bader charges (6 atoms, 700 k-points): 38 s on 4 vCPUs (Intel Xeon)."]}}